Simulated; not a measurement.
{"formula": "HgGa2Se3S", "space_group": "P1", "property": "orbital make-up of the electronic states", "method": {"name": "r²SCAN+rVV10, with Löwdin's projections of the states", "program": "our DFT code", "known_error": "In our tests on 61 crystals, our DFT code and VASP agreed within 0.05 eV on a centre and 1 point on a share nine times in ten, but another choice of orbitals often changes a share by 10 to 60% of itself, and typically moves a centre by 0.1 eV, or by 0.3 for an early metal's d and 0.7 for a metal's p."}, "notes": ["Our DFT code projects the states on free atoms' orbitals, made orthogonal by Löwdin's method, and our own script averages over energy, so counts and shares are approximate.", "A shell's centre is the mean energy of the middle 80% of its filled states, over all its element's atoms, and its marks are the means around their 10% and 90% points. Its count includes its share of the bonds, so a formally empty shell has one too.", "Energies are from the valence-band top, and states are counted down to −17 eV. A shell may have gaps between its marks, so its centre is a mean and needn't be a level. Weight in a distant band can pull a mark far out, and the centre too.", "The shares of the highest filled and the lowest empty state are means over any states that are degenerate with them. Those within 0.3 eV can differ, since a flatter band nearby can outweigh that state.", "These states are calculated without spin–orbit coupling, which would split Hg 5d and Se 4p.", "The remaining notes are on the crystal's structure and ground state.", "The gap in r²SCAN+rVV10 is typically 20 to 30% too narrow, by our tests."], "caution": "Some of these results are doubtful; see the notes after them.", "structure": {"cell": {"a": 5.682, "b": 5.729, "c": 6.647, "alpha": 115.34, "beta": 114.49, "gamma": 90.75}, "sites": [["Hg", "1a", 0, 0, 0], ["Ga", "1a", 0.2508, 0.741, 0.4942], ["Ga", "1a", 0.4926, 0.4952, 0.0028], ["Se", "1a", 0.1141, 0.576, 0.7174], ["Se", "1a", 0.5998, 0.1371, 0.7192], ["Se", "1a", 0.8617, 0.8769, 0.2837], ["S", "1a", 0.3974, 0.4049, 0.2683]], "relaxed_in": "r²SCAN+rVV10", "starting_structure": "a calculated one from the Open Quantum Materials Database"}, "values": {"filled_shells": {"Hg 5d": {"electrons_per_atom": 9.9, "centre_eV": -6.29, "lower_mark_eV": -6.7, "upper_mark_eV": -4.8}, "Ga 4s": {"electrons_per_atom": 1.0, "centre_eV": -7.18, "lower_mark_eV": -13.3, "upper_mark_eV": -4.0}, "Ga 4p": {"electrons_per_atom": 1.7, "centre_eV": null, "lower_mark_eV": null, "upper_mark_eV": -1.5}, "Se 4p": {"electrons_per_atom": 4.5, "centre_eV": -2.23, "lower_mark_eV": -5.7, "upper_mark_eV": -0.5}, "S 3p": {"electrons_per_atom": 4.7, "centre_eV": -2.59, "lower_mark_eV": -6.0, "upper_mark_eV": -0.7}}, "shares_within_0.3_eV_of_the_valence_band_top_percent": {"Se 4p": 75, "S 3p": 16, "Hg 5d": 3, "Ga 4p": 2, "the rest": 4}, "shares_within_0.3_eV_of_the_conduction_band_bottom_percent": {"Se 4p": 25, "Ga 4s": 18, "S 3p": 6, "Ga 4p": 1, "the rest": 49}, "shares_of_the_highest_filled_state_percent": {"Se 4p": 72, "S 3p": 20, "Hg 5d": 4, "Ga 4p": 1, "the rest": 3}, "shares_of_the_lowest_empty_state_percent": {"Se 4p": 22, "Ga 4s": 20, "S 3p": 5, "the rest": 52}}, "ground_state": {"method": "r²SCAN+rVV10", "program": "our DFT code", "energy_above_hull_meV_per_atom": 3, "magnetic_order": "none"}, "notes_on_the_results": {"notes": ["Part of Ga 4p lies far down, among the s bands, which pull its lower mark down to −12.8 eV, and can pull its centre too, which comes out at −5.62 eV, so neither is given as a value.", "The rest of the states lies in shells that aren't named, such as most elements' outer s, or in no orbital, as between the atoms. At the conduction-band bottom it is so large that the named shells are a poor description. Most metals' empty p shells aren't projected on, so their neighbours' counts and shares take in part of that weight."]}, "run_times": {"this_property": ["Our DFT code, r²SCAN+rVV10 single point with density of states (7 atoms, 5×5×5 k-mesh, 11×11×11 k-mesh for the density of states): 95 s on 16 vCPUs (Intel Xeon)."]}}